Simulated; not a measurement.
{"formula": "La2MgZr", "space_group": "P4/mmm", "property": "Bader charges", "method": {"name": "r²SCAN, with Bader's analysis of the density", "program": "our DFT code", "known_error": "In our tests on over 100 crystals, our DFT code's and VASP's mean charges of an element differed by 0.01 e in the median, and by about 0.3 e at most, in perchlorates, where our DFT code's match a calculation with all the electrons."}, "notes": ["A Bader charge is not an oxidation state: in a salt it's usually smaller, and in an alloy it also counts how the atoms share the space.", "Our own script averages the atoms' charges, and gives any maximum of the density on a bond between two like atoms of a non-metal or metalloid to those atoms.", "Electrons between the atoms, as in an electride, count as an atom's unless the density has a maximum there."], "values": {"mean_charges_e": {"La": 0.37, "Mg": -0.23, "Zr": -0.5}, "mean_basin_volumes_Å3": {"La": 30.6, "Mg": 27.3, "Zr": 31.3}}, "structure": {"cell": {"a": 3.445, "c": 10.1}, "sites": [["La", "2g", 0, 0, 0.2563], ["Mg", "1c", 0.5, 0.5, 0], ["Zr", "1d", 0.5, 0.5, 0.5]], "relaxed_in": "r²SCAN", "starting_structure": "a calculated one from the Alexandria database"}, "ground_state": {"method": "r²SCAN", "program": "our DFT code", "energy_above_hull_meV_per_atom": 130, "magnetic_order": "none"}, "run_times": {"this_property": ["Our DFT code, r²SCAN single point with Bader charges (4 atoms, 1,800 k-points): 30 s on 4 vCPUs (Intel Xeon)."]}}